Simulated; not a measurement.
{"formula": "Y4GaTe2Se", "space_group": "P2/m", "property": "relaxed structure and formation energy", "method": {"name": "r²SCAN+rVV10", "program": "dft", "known_error": "On compounds with a large volume per atom in our tests, it missed measured formation enthalpies by 0.06 eV per atom and volumes by 1.7% on average. Its competing phases and elements may have used one too. Put on one zero, their energies agreed within 0.13 meV per atom in nine of ten, but about one magnetic run in fifty ended in another state."}, "notes": ["A learned potential took the relaxation's first steps, and DFT finished it. No distortion of lower symmetry was looked for, except any that an order of spins or orbitals brings, so the crystal may be unstable against one.", "The values with spin–orbit coupling rest on a further run, with no atom moved. All the others leave it out.", "The hull is built from a list of measured and predicted phases of these elements, in the same method. Most of those were relaxed by a learned potential and then loosely by DFT, which in a few left the potential's cell as it was.", "In our tests the cohesive energies of 22 transition metals missed by 0.4 eV per atom on average, and a compound carries its elements' errors in proportion.", "The states at the Fermi level are averaged over about 0.1 eV.", "A label such as Y1 counts that element's sites, in the structure's order.", "Our list of phases has no other structure of this formula, so none was compared."], "structure": {"cell": {"a": 7.306, "b": 4.199, "c": 7.436, "beta": 108.89}, "sites": [["Y", "2m", 0.2489, 0, 0.777], ["Y", "2n", 0.2334, 0.5, 0.2232], ["Ga", "1a", 0, 0, 0], ["Te", "1f", 0, 0.5, 0.5], ["Te", "1g", 0.5, 0, 0.5], ["Se", "1e", 0.5, 0.5, 0]], "relaxed_in": "r²SCAN+rVV10", "before_relaxation": {"source": "a calculated one from the Alexandria database", "space_group": "P2/m", "cell": {"a": 7.349, "b": 4.216, "c": 7.493, "beta": 108.89}, "sites": [["Y", "2m", 0.2501, 0, 0.7774], ["Y", "2n", 0.2345, 0.5, 0.2241], ["Ga", "1a", 0, 0, 0], ["Te", "1f", 0, 0.5, 0.5], ["Te", "1g", 0.5, 0, 0.5], ["Se", "1e", 0.5, 0.5, 0]]}}, "values": {"formation_energy_eV_per_atom": -1.543, "energy_above_hull_meV_per_atom": 5, "cohesive_energy_eV_per_atom": 5.06, "band_gap_eV": 0.0, "states_at_fermi_level_per_eV_per_atom": 0.35, "unenhanced_sommerfeld_coefficient_mJ_per_K2_per_mol_of_atoms": 0.83, "density_g_per_cm3": 5.84, "volume_Å3_per_atom": 26.98, "magnetic_order": "none", "formation_energy_with_spin_orbit_eV_per_atom": -1.539, "band_gap_with_spin_orbit_eV": 0.0, "states_at_fermi_level_with_spin_orbit_per_eV_per_atom": 0.35, "dimensions_of_bonding": 3, "is_polar": false, "nearest_neighbours_Å": {"Y–Ga": 2.83, "Y–Se": 2.92, "Y–Te": 3.07}, "neighbours": {"Y1": "1 Ga at 2.83 Å, 2 Se at 2.92 Å and 3 Te (2 at 3.09 and 1 at 3.17 Å)", "Y2": "2 Ga at 2.87 Å, 1 Se at 2.94 Å and 3 Te (1 at 3.07 and 2 at 3.14 Å)", "Ga": "6 Y (2 at 2.83 and 4 at 2.87 Å) [octahedron, angles 86 to 94°]", "Te1": "6 Y (2 at 3.07 and 4 at 3.09 Å)", "Te2": "6 Y (4 at 3.14 and 2 at 3.17 Å)", "Se": "6 Y (4 at 2.92 and 2 at 2.94 Å)"}, "shortest_distances_of_other_pairs_Å": {"Y–Y": 3.91}, "lowest_mixture_of_other_formulas": [{"formula": "Y4GaTe3", "space_group": "P2/c", "share_of_atoms": 0.667, "formation_energy_eV_per_atom": -1.428, "structure_is_from": "Alexandria"}, {"formula": "Y5GaSe4", "space_group": "I4/m", "share_of_atoms": 0.278, "formation_energy_eV_per_atom": -1.856, "structure_is_from": "Alexandria"}, {"formula": "Y2GaSe", "space_group": "Cmcm", "share_of_atoms": 0.056, "formation_energy_eV_per_atom": -1.459, "structure_is_from": "Alexandria"}], "energy_above_that_mixture_meV_per_atom": 5}, "notes_on_the_results": {"notes": ["Through its 3 Te and 2 Se, Y1 shares edges with 8 Y, and corners with 9 Y (Y–Se/Te–Y 84 to 180°). Through its 3 Te and 1 Se, Y2 shares edges with 5 Y, and corners with 10 Y (Y–Se/Te–Y 84 to 180°). That count leaves out Ga.", "The formation energy is relative to hcp Y (ferromagnetic in r²SCAN+rVV10, unlike the real metal; the moments lower that metal by about 40 meV per Y atom), α-Ga, trigonal Te and trigonal Se.", "No lower state came from starting with parallel spins."]}, "run_times": {"relaxation_and_ground_state": ["The learned potential PET-MAD, first guess at the structure, which DFT may not use (8 atoms): 15 s on 4 vCPUs (AMD EPYC).", "r²SCAN+rVV10 single point, 2 runs (8 atoms): 12 s (144 k-points, light settings) and 19 s (48 k-points, spin-polarised) on 4 vCPUs (AMD EPYC).", "r²SCAN+rVV10 single point, 3 runs (8 atoms): from 9 s to 13 s (both of those: 144 k-points, spin-polarised, light settings) on 16 vCPUs (AMD EPYC), summing to 33 s.", "r²SCAN+rVV10 relaxation, 2 runs (8 atoms): 10 s (168 k-points, 5 steps) and 18 s (384 k-points, 4 steps) on 16 vCPUs (AMD EPYC).", "r²SCAN+rVV10 single point with band energies (8 atoms, 240 k-points, bands at 299 k-points): 15 s on 16 vCPUs (AMD EPYC).", "r²SCAN+rVV10 single point with density of states (8 atoms, 96 k-points, 768-point k-mesh for the density of states): 11 s on 16 vCPUs (AMD EPYC).", "r²SCAN+rVV10+SOC single point with density of states (8 atoms, 96 k-points, 768-point k-mesh for the density of states): 31 s on 16 vCPUs (AMD EPYC).", "Together these used 35 vCPU-minutes."]}}